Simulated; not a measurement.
{"material": "amorphous SiO₂/largely crystalline HfO₂ with an oxide layer of 75% Sr and 25% Sc", "family": "dipole layers between amorphous silica and largely crystalline hafnia", "design": {"dopant": "Sc", "codopant": "Sr", "share": 75}, "added_cations_1e14_per_cm2": {"Sc": 1.81, "Sr": 5.44}, "method": "Learned potentials made this structure. NEP89 quenched the two films, and PET-MAD relaxed them, and then, with every mass set to 25 u, melted the middle of the stack at 5000 K, held it at 3200 K for 4.5 ps, cooled it to 1400 K in 9 ps and then to 100 K, and relaxed it. r²SCAN at 500 eV (PAW, Γ point, dipole correction) then relaxed it for up to 12 steps, towards 0.12 eV/Å. Atoms tagged 0 stayed where the potentials put them, and those tagged 2 moved as one body. The undoped stacks' and crystalline oxides' values were calculated beforehand in the DFT code, with the same PAW files. A threshold shift is the vacuum step of a blank, which is the same stack with a layer of HfO₂, less this stack's.", "check_against_measurements": "This method missed its check: for six elements, differences between mean shifts were 0.32 V off, where 0.25 was allowed and predicting no change gives 0.44. That supports a large change's direction, and not its size. The other quantities are unchecked. Measured with Sc alone, in other stacks: −0.05 V for a whole film of its oxide, with fixed charge taken out (Adachi et al., ECS Transactions 11(4), 157, 2007). Measured with Sr alone, in other stacks: the most negative of five caps of unknown dose (Kirsch et al., Applied Physics Letters, 2008), whose shifts were 0.25 to 0.6 V in size (Sivasubramani et al., VLSI Symposium 2007).", "limits": "There is no silicon channel, gate metal or fixed charge, and the layer was put at the interface by hand. The potentials have no explicit long-range electrostatics. PET-MAD's energies favour large dipoles more than r²SCAN's do, so it probably exaggerates differences between layers. The slab's free faces can set its gap. The melt's height is fixed by an assumed volume for each oxide, which the added thickness mostly repeats.", "note": "This is one small glass. Its step scatters from glass to glass by 0.6 to 1.2 V, depending on the layer, so only the mean of many is a prediction. A state's shares are as the DFT code divides it among the atoms, and another division would give other shares.", "zero_of_the_shifts": "The blank only adds HfO₂ to HfO₂, which should shift nothing, yet its vacuum step lies 0.26 ± 0.05 V from that of the stack with no layer, for an unknown cause. So the zero of these shifts is unsure by about that much, and those from the blank were mostly more negative than the measured ones.", "threshold_shift_of_all_cells_V": {"mean": -0.955, "standard_error": 0.077, "cells": 127, "mean_from_the_stack_with_no_layer": -0.691}, "r2SCAN": {"vacuum_step_hafnia_less_silica_eV": -0.7, "slab_gap_eV": 4.406, "highest_filled_state_shares": {"O": 0.94, "Si": 0.0, "Hf": 0.03, "Sr": 0.01, "Sc": 0.01}, "lowest_empty_state_shares": {"O": 0.52, "Si": 0.07, "Hf": 0.21, "Sr": 0.16, "Sc": 0.04}, "threshold_shift_V": -0.919, "largest_force_left_eV_per_angstrom": 0.118, "dopants": {"Sc": {"effective_coordination_number": 4.93, "oxygen_bond_angstrom": 2.095, "share_of_its_oxygens_on_Si": 0.64, "share_of_its_oxygens_on_Hf": 0.64}, "Sr": {"effective_coordination_number": 5.01, "oxygen_bond_angstrom": 2.51, "share_of_its_oxygens_on_Si": 0.61, "share_of_its_oxygens_on_Hf": 0.54}}, "Si_O_Si_bridges": 38, "oxygens_on_one_Si": 20, "O_O_bonds": 0}, "structure_from_the_learned_potentials": {"cell_angstrom": [10.5, 10.5, 29.0], "elements": "O O O O O O Si Si O Si Si O Si Si O O O Si O O O O O Si O Si O O O O O O Si O O Si Si Si O Si O O O O Si O O O Si O O Si Si Si O Si O O O Si O Si O O O Si O O O Si O O O Hf O Hf O O Hf O O O O O Hf Hf O O O O O O Hf O Hf O O O O Hf O O O O O O Hf Hf Hf Hf O O Hf O O O Hf Hf O O O Hf O O O Hf Hf Hf O Hf O O O Hf Hf O O Hf O O O O O Hf Sr Sr Sr O Sr O Sr Sc O O O Sc O O O Sr O", "tags": "01001011010111000000111110000110010111011001010100001110001000111111111121122112221212221211211211112221111212112222212221212222212112111211211111111111111111111", "positions_angstrom": [[6.141, 8.973, 7.448], [9.103, 4.658, 13.084], [9.391, 1.949, 9.207], [10.166, 5.298, 6.401], [0.908, 7.716, 10.007], [6.963, 2.756, 8.56], [8.354, 3.198, 9.276], [9.844, 9.109, 15.047], [1.742, 6.793, 5.629], [4.692, 8.639, 10.559], [8.683, 5.002, 7.008], [8.766, 0.521, 11.388], [9.518, 4.181, 11.602], [3.374, 4.021, 19.096], [5.403, 3.307, 6.602], [3.148, 7.397, 7.806], [1.824, 9.548, 8.131], [3.17, 6.574, 6.402], [3.683, 3.306, 8.58], [4.172, 9.455, 9.197], [4.152, 9.051, 11.996], [7.445, 7.317, 12.778], [8.847, 7.747, 10.579], [3.899, 3.046, 10.201], [4.363, 6.997, 10.383], [0.199, 6.823, 6.152], [8.494, 9.266, 6.724], [4.538, 7.1, 5.673], [6.724, 8.22, 5.152], [4.667, 1.73, 10.505], [1.588, 0.956, 12.295], [7.877, 6.436, 6.786], [0.592, 8.653, 8.718], [2.615, 3.294, 11.226], [10.077, 9.801, 9.201], [9.032, 0.408, 9.734], [10.277, 7.044, 10.956], [4.438, 1.734, 15.006], [7.638, 0.006, 8.962], [7.359, 7.492, 11.181], [4.738, 2.687, 13.711], [3.407, 5.007, 6.653], [8.854, 4.558, 8.581], [0.111, 3.033, 11.571], [5.357, 8.448, 6.091], [9.878, 9.917, 13.602], [4.016, 9.436, 6.433], [2.491, 5.02, 15.297], [8.147, 7.855, 5.942], [7.968, 3.675, 6.322], [6.979, 1.038, 6.614], [7.304, 10.127, 7.435], [1.951, 3.49, 15.308], [5.325, 5.744, 10.033], [3.113, 2.456, 15.78], [4.506, 4.257, 7.569], [0.11, 7.644, 7.554], [5.345, 5.358, 8.482], [6.348, 8.671, 10.684], [3.329, 9.028, 7.881], [9.567, 7.525, 5.174], [6.842, 2.643, 6.95], [8.168, 3.535, 10.869], [9.176, 2.05, 13.73], [4.032, 0.181, 14.75], [8.882, 0.592, 13.072], [4.794, 4.398, 10.816], [8.596, 8.015, 15.08], [6.811, 6.088, 10.534], [1.508, 2.497, 12.19], [0.164, 7.268, 12.494], [10.096, 2.592, 19.314], [10.383, 3.626, 23.846], [5.2, 1.1, 19.784], [1.419, 0.329, 18.081], [10.381, 10.316, 22.321], [5.132, 9.198, 22.033], [5.224, 10.266, 18.35], [1.706, 6.9, 19.553], [5.131, 6.476, 21.834], [5.132, 3.946, 22.024], [6.88, 3.627, 23.843], [3.911, 2.629, 19.699], [8.631, 9.201, 22.028], [5.304, 6.451, 19.428], [6.882, 5.065, 22.314], [10.384, 6.432, 23.786], [10.379, 1.183, 23.797], [7.632, 5.02, 15.389], [1.631, 9.196, 22.029], [10.41, 5.302, 20.083], [3.152, 5.196, 20.215], [1.631, 7.724, 23.418], [1.935, 3.317, 18.675], [8.105, 6.596, 16.56], [8.632, 3.951, 22.032], [8.827, 5.332, 18.018], [1.331, 8.156, 17.684], [3.264, 7.705, 15.463], [6.956, 9.258, 18.37], [5.139, 1.225, 21.837], [8.632, 6.478, 21.831], [3.379, 8.872, 23.848], [8.479, 0.141, 18.271], [6.351, 6.713, 17.555], [9.744, 10.116, 16.262], [9.236, 3.717, 15.047], [1.632, 2.477, 23.422], [8.63, 6.637, 19.727], [5.131, 7.725, 23.42], [6.769, 9.504, 16.374], [0.544, 3.39, 16.149], [10.384, 5.063, 22.314], [3.382, 6.429, 23.79], [1.636, 6.473, 21.832], [10.38, 8.873, 23.845], [3.382, 10.31, 22.32], [10.37, 9.483, 18.342], [6.881, 6.433, 23.789], [6.882, 8.874, 23.846], [8.633, 1.231, 21.837], [1.68, 1.392, 19.684], [1.634, 3.944, 22.028], [10.071, 5.788, 15.468], [3.383, 3.624, 23.845], [3.383, 5.062, 22.315], [8.631, 7.728, 23.416], [5.133, 2.479, 23.419], [3.384, 1.182, 23.789], [8.495, 1.462, 19.772], [1.628, 1.224, 21.84], [3.278, 0.2, 20.212], [4.488, 4.782, 18.215], [6.882, 10.316, 22.322], [0.081, 4.233, 18.294], [10.415, 0.144, 20.153], [6.799, 2.355, 19.272], [8.632, 2.478, 23.423], [6.941, 10.483, 20.267], [8.426, 2.576, 16.413], [6.886, 1.184, 23.797], [8.74, 7.998, 18.006], [1.475, 5.699, 17.92], [1.662, 6.802, 16.064], [6.3, 1.907, 12.035], [3.335, 9.552, 17.132], [2.185, 9.473, 13.281], [3.602, 7.572, 19.263], [5.735, 8.882, 14.165], [7.403, 0.266, 13.728], [6.483, 3.783, 17.308], [9.239, 6.613, 13.701], [10.088, 5.442, 10.764], [6.831, 7.821, 19.821], [0.684, 8.234, 14.968], [7.605, 0.76, 15.919], [6.948, 5.318, 20.161], [1.657, 3.29, 13.673], [10.436, 7.922, 19.836], [3.746, 4.773, 13.142], [5.775, 1.783, 15.967]]}, "structure_after_r2SCAN": {"cell_angstrom": [10.5, 10.5, 29.0], "elements": "O O O O O O Si Si O Si Si O Si Si O O O Si O O O O O Si O Si O O O O O O Si O O Si Si Si O Si O O O O Si O O O Si O O Si Si Si O Si O O O Si O Si O O O Si O O O Si O O O Hf O Hf O O Hf O O O O O Hf Hf O O O O O O Hf O Hf O O O O Hf O O O O O O Hf Hf Hf Hf O O Hf O O O Hf Hf O O O Hf O O O Hf Hf Hf O Hf O O O Hf Hf O O Hf O O O O O Hf Sr Sr Sr O Sr O Sr Sc O O O Sc O O O Sr O", "tags": "01001011010111000000111110000110010111011001010100001110001000111111111121122112221212221211211211112221111212112222212221212222212112111211211111111111111111111", "positions_angstrom": [[6.141, 8.973, 7.448], [9.187, 4.732, 12.986], [9.391, 1.949, 9.207], [10.166, 5.298, 6.401], [0.965, 7.714, 9.98], [6.963, 2.756, 8.56], [8.357, 3.194, 9.267], [9.789, 9.209, 14.903], [1.742, 6.793, 5.629], [4.729, 8.623, 10.525], [8.683, 5.002, 7.008], [8.721, 0.568, 11.334], [9.591, 4.183, 11.533], [3.262, 4.182, 18.845], [5.403, 3.307, 6.602], [3.148, 7.397, 7.806], [1.824, 9.548, 8.131], [3.17, 6.574, 6.402], [3.683, 3.306, 8.58], [4.172, 9.455, 9.197], [4.212, 9.032, 11.967], [7.482, 7.385, 12.69], [8.889, 7.643, 10.472], [3.914, 3.023, 10.19], [4.371, 6.979, 10.386], [0.199, 6.823, 6.152], [8.494, 9.266, 6.724], [4.538, 7.1, 5.673], [6.724, 8.22, 5.152], [4.723, 1.739, 10.529], [1.63, 0.923, 12.156], [7.877, 6.436, 6.786], [0.592, 8.653, 8.718], [2.605, 3.294, 11.158], [10.077, 9.801, 9.201], [9.028, 0.416, 9.716], [10.334, 6.994, 10.888], [4.386, 1.865, 14.916], [7.638, 0.006, 8.962], [7.395, 7.468, 11.093], [4.626, 2.889, 13.663], [3.407, 5.007, 6.653], [8.854, 4.558, 8.581], [0.113, 2.975, 11.52], [5.357, 8.448, 6.091], [9.83, 10.0, 13.466], [4.016, 9.436, 6.433], [2.409, 5.078, 15.158], [8.147, 7.855, 5.942], [7.968, 3.675, 6.322], [6.979, 1.038, 6.614], [7.304, 10.127, 7.435], [1.917, 3.534, 15.213], [5.331, 5.724, 10.035], [3.071, 2.526, 15.758], [4.506, 4.257, 7.569], [0.11, 7.644, 7.554], [5.345, 5.358, 8.482], [6.382, 8.626, 10.561], [3.329, 9.028, 7.881], [9.567, 7.525, 5.174], [6.842, 2.643, 6.95], [8.202, 3.576, 10.848], [9.104, 2.133, 13.661], [4.002, 0.316, 14.62], [8.818, 0.676, 12.994], [4.8, 4.381, 10.806], [8.544, 8.128, 14.95], [6.82, 6.044, 10.526], [1.528, 2.464, 12.118], [0.197, 7.236, 12.425], [9.996, 2.739, 19.142], [10.265, 3.774, 23.621], [5.084, 1.248, 19.558], [1.307, 0.459, 17.876], [10.264, 10.465, 22.096], [5.014, 9.346, 21.809], [5.11, 10.407, 18.129], [1.582, 7.041, 19.384], [5.013, 6.624, 21.609], [5.014, 4.095, 21.799], [6.762, 3.775, 23.619], [3.876, 2.808, 19.402], [8.514, 9.35, 21.803], [5.167, 6.596, 19.249], [6.764, 5.213, 22.09], [10.266, 6.581, 23.561], [10.262, 1.331, 23.573], [7.63, 5.185, 15.174], [1.513, 9.345, 21.804], [10.305, 5.45, 19.882], [3.054, 5.328, 19.997], [1.513, 7.872, 23.193], [1.813, 3.457, 18.503], [7.963, 6.755, 16.41], [8.515, 4.1, 21.807], [8.698, 5.484, 17.841], [1.231, 8.268, 17.513], [3.17, 7.786, 15.254], [6.838, 9.403, 18.193], [5.021, 1.374, 21.612], [8.514, 6.627, 21.607], [3.261, 9.021, 23.623], [8.356, 0.304, 18.027], [6.221, 6.887, 17.345], [9.706, 10.232, 16.102], [9.214, 3.817, 14.941], [1.514, 2.626, 23.198], [8.506, 6.782, 19.533], [5.013, 7.874, 23.196], [6.714, 9.63, 16.198], [0.496, 3.451, 16.021], [10.266, 5.211, 22.09], [3.264, 6.578, 23.565], [1.518, 6.622, 21.607], [10.262, 9.022, 23.62], [3.264, 10.459, 22.095], [10.269, 9.607, 18.154], [6.763, 6.581, 23.564], [6.764, 9.023, 23.622], [8.515, 1.379, 21.612], [1.548, 1.534, 19.463], [1.516, 4.093, 21.803], [10.081, 5.873, 15.378], [3.265, 3.772, 23.62], [3.265, 5.211, 22.09], [8.513, 7.877, 23.192], [5.015, 2.627, 23.194], [3.266, 1.33, 23.564], [8.384, 1.612, 19.547], [1.51, 1.372, 21.615], [3.164, 0.372, 19.988], [4.346, 4.98, 17.957], [6.764, 10.465, 22.097], [-0.044, 4.373, 18.115], [10.287, 0.283, 19.929], [6.698, 2.492, 19.045], [8.514, 2.627, 23.198], [6.836, 10.628, 20.038], [8.379, 2.755, 16.337], [6.768, 1.332, 23.572], [8.623, 8.147, 17.837], [1.393, 5.809, 17.762], [1.581, 6.875, 15.922], [6.302, 2.197, 12.098], [3.22, 9.677, 16.932], [2.202, 9.472, 13.196], [3.479, 7.73, 19.104], [5.725, 8.996, 14.035], [7.343, 0.369, 13.642], [6.377, 3.96, 17.134], [9.237, 6.677, 13.641], [10.244, 5.388, 10.669], [6.7, 7.954, 19.627], [0.606, 8.31, 14.827], [7.57, 0.895, 15.84], [6.82, 5.455, 19.938], [1.649, 3.255, 13.591], [10.317, 8.066, 19.656], [3.556, 4.935, 12.989], [5.752, 1.926, 15.83]]}, "run_times": ["melt and quench of 2 cells with the learned potential PET-MAD, 64 runs (161 atoms): 1,983 to 5,101 s each on 4 vCPUs (AMD EPYC, Intel Xeon).", "r²SCAN relaxation, 127 runs (161 atoms): 94 to 748 s each on 16 vCPUs (AMD EPYC, Intel Xeon).", "HSE06 single point, 4 runs (161 atoms): 388 to 964 s each on 16 vCPUs (AMD EPYC, Intel Xeon)."]}